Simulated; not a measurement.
{"formula": "Ba3In2PuO9", "space_group": "P-3m1", "property": "Bader charges", "method": {"name": "r²SCAN+U (U = 1 eV on Pu), with Bader's analysis of the density", "program": "our DFT code", "known_error": "In our tests on over 100 crystals, our DFT code's and VASP's mean charges of an element differed by 0.01 e in the median, and by about 0.3 e at most, in perchlorates, where our DFT code's match a calculation with all the electrons."}, "notes": ["Sites are numbered by element in the order of the structure's list, and are given only where an element's atoms differ by 0.05 e or more.", "A Bader charge is not an oxidation state: in a salt it's usually smaller, and in an alloy it also counts how the atoms share the space.", "Our own script averages the atoms' charges, and gives any maximum of the density on a bond between two like atoms of a non-metal or metalloid to those atoms.", "The values leave out spin–orbit coupling.", "The remaining notes are on the crystal's structure and ground state.", "With spin–orbit coupling a gap in r²SCAN+U is usually too narrow, so it needn't be nearer the real one than the gap without.", "r²SCAN+U can choose the wrong magnetic order, or give one to a crystal that really has none."], "caution": "The crystal's structure or ground state is in some doubt; see the notes after the results.", "structure": {"cell": {"a": 5.991, "c": 7.393}, "sites": [["Ba", "1a", 0, 0, 0], ["Ba", "2d", "1/3", "2/3", 0.3061], ["In", "2d", "1/3", "2/3", 0.8392], ["Pu", "1b", 0, 0, 0.5], ["O", "3e", 0.5, 0, 0], ["O", "6i", 0.1619, 0.8381, 0.6619]], "relaxed_in": "r²SCAN+U (U = 1 eV on Pu)", "starting_structure": "a calculated one from the Alexandria database"}, "values": {"mean_charges_e": {"Ba": 1.6, "In": 1.97, "Pu": 2.63, "O": -1.26}, "charges_of_unlike_sites_e": {"O1": -1.38, "O2": -1.2}, "mean_basin_volumes_Å3": {"Ba": 23.2, "In": 11.1, "Pu": 13.3, "O": 13.9}}, "ground_state": {"method": "r²SCAN+U", "program": "our DFT code", "energy_above_hull_meV_per_atom": 0, "magnetic_order": "antiferromagnetic"}, "notes_on_the_results": {"notes": ["The remaining notes are on the crystal's structure and ground state.", "The ground state's moments on plutonium are the spins alone, without the orbital moments that spin–orbit coupling brings. The real moments on plutonium, and their order, may be quite different, or they may vanish."]}, "run_times": {"this_property": ["Our DFT code, r²SCAN+U single point with Bader charges (30 atoms, 120 k-points, spin-polarised): 1.8 min on 16 vCPUs (Intel Xeon)."]}}